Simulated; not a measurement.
{"formula": "AgScO2", "space_group": "R-3m", "property": "point defect", "of": {"defect": "Mg on Sc's site"}, "method": {"name": "r²SCAN supercell at one k-point, searched from several starting structures in PBEsol, relaxed in VASP, given its energies by single points in our DFT code, corrected for its size, and set against HSE06's band edges", "program": "VASP 6.6.1 for the supercells' structures, with our DFT code for their energies, our DFT code for the band edges and the permittivity, and pydefect 0.10.1 for the correction", "known_error": "Twenty-four acceptors' levels were 0.26 eV from measured ones on average, and mostly too deep; formation energies were 0.5 eV off for Schottky and Frenkel pairs, nearly all in halides, and a like calculation of neutral oxygen vacancies was 0.8 eV off. All those tests but the oxygen vacancies' had VASP's energies for the supercells, and not our DFT code's. The cells weren't relaxed again in our DFT code, which would usually change the energies only slightly."}, "notes": ["Charges from +1 to −1 were calculated, in a supercell of 64 atoms whose images lie 9.7 Å apart. There, at one mean-value k-point, away from Γ, VASP relaxed eight defect structures with PBEsol, and then, with r²SCAN, the best at each charge that the defect held. A relaxation stops, often at its first step in the second functional, once it is predicted to gain under 4 meV more in the first or 8 meV in the second, and that gain is counted. One that runs out of steps may have up to 50 meV left. The size correction (after Kumagai and Oba) uses a static permittivity of 8.4 to 14.1 by axis.", "The remaining notes are on the crystal's structure and ground state.", "r²SCAN puts Cu's and Ag's filled d levels too high, so such a compound's gap is typically 0.8 to 1.5 eV too narrow, and can close."], "caution": "Some of these results are doubtful; see the notes after them.", "structure": {"cell": {"a": 3.204, "c": 18.604}, "sites": [["Ag", "3a", 0, 0, 0], ["Sc", "3b", 0, 0, 0.5], ["O", "6c", 0, 0, 0.1116]], "relaxed_in": "r²SCAN", "starting_structure": "a calculated one from the Materials Project"}, "values": {"host_band_gap_eV": 3.51, "stable_charges": [0, -1], "transition_levels": [{"charges": "0/-1", "above_valence_band_eV": 0.07, "below_conduction_band_eV": 3.44, "kind": "shallow acceptor"}], "formation_energy_with_fermi_level_at_valence_band_top_eV": {"0": 1.53, "-1": 1.6}, "formation_energy_with_fermi_level_in_mid_gap_eV": -0.16, "growth_for_these_energies": {"chemical_potentials_from_elements_at_0_K_eV": {"Mg": -5.25, "Sc": -8.6}, "in_equilibrium_with": ["elemental Ag", "solid Sc₂O₃ from the Materials Project", "solid MgO from the Materials Project"]}}, "ground_state": {"method": "r²SCAN", "program": "our DFT code", "energy_above_hull_meV_per_atom": 0, "magnetic_order": "none"}, "notes_on_the_results": {"notes": ["Aligned by the mean electrostatic potential, HSE06's valence-band top lies 0.61 eV below r²SCAN's, and its conduction-band bottom 0.39 eV above r²SCAN's, whose gap is 2.51 eV with the supercell's settings. Unless it is said below, a deep level stays put while those edges move, so its depth changes by that edge's shift.", "The formation energies and levels are from single points in our DFT code with r²SCAN, at the same k-point, on the structures that VASP relaxed: the perfect cell's and the defect's at a charge of −1. The elements' energies are our DFT code's too, as the chemical potentials are. The structures, the spins, the orbitals that decide which states count and the band masses are VASP's. So are r²SCAN's own gap and band edges above.", "The level (0/−1) is shallow: no deeper state of its hole was found by a search that began in PBEsol, and a hydrogen-like model with a calculated band mass of 0.72 free-electron masses binds it by roughly 0.07 eV.", "At a charge of −1, it has 6 O at 2.13 Å, where Sc had 6 O at 2.11 Å.", "By these energies the crystal can't form from O₂ at 1000 K and 1 bar (−1.10 eV for O), so the growth that needs the least of that gas is taken, whether or not it is the best.", "With the Fermi level less than 1.92 eV below the conduction-band bottom its energy is below zero, so it would form until it had pushed the Fermi level back.", "Only the nearest neighbours are listed, so longer bonds may be left out. HSE06 often makes so wide a gap too narrow, by a few tenths of an eV or, in the widest, by over 2 eV, so levels may lie further from one edge or both than is given, and one just inside the true gap may be missed. The edges' error also passes into the formation energies of charged states, and of those with a shallow or localised carrier."]}, "run_times": {"this_property": ["Our DFT code, r²SCAN single point, 3 runs: from 5 s (4 atoms, 196 k-points) to 28 s (64 atoms, 1 k-point) on 4 vCPUs, summing to 55 s.", "Our DFT code, HSE06 single point with band energies, 2 runs (4 atoms, 196 k-points): 13 s (bands at 1 k-point) and 21 s (bands at 2 k-points) on 16 vCPUs (AMD EPYC).", "Our DFT code, r²SCAN single point with band energies (4 atoms, 432 k-points, bands at 4 k-points): 6 s on 4 vCPUs (AMD EPYC).", "Our DFT code, r²SCAN DFPT Γ-point phonons, permittivity and Born charges with their ground state (4 atoms, 196 k-points, further k-points of its own for the field's response): 20 s on 4 vCPUs (AMD EPYC).", "pydefect, finite-size charge corrections, 8 runs: 2 to 4 s each on 4 vCPUs, summing to 23 s.", "Its runs, timed or not, include those on the perfect crystal, and any on an element, but not those behind its hull of competing phases."]}}